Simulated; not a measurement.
{"formula": "C16H16ClNO3S", "space_group": "P2_1", "property": "refractive index and optical absorption", "method": {"name": "r²SCAN+rVV10 by independent particles, moved to HSE06's gap, without excitons, local fields, phonons or spin–orbit coupling", "program": "dft", "known_error": "In our tests on three crystals of molecules or rare-gas atoms the refractive index was 6 to 9% too high, partly because their relaxed cells are denser than the measured ones."}, "notes": ["Local fields, which are strong in a molecule or a molecular ion, would lower the index most along its bonds, and can halve the birefringence, though they hardly changed a carbonate's.", "The onsets rest on HSE06's gap, which is too narrow in such crystals, and leave out excitons, which lower a real edge and so take back much of that error, or reverse it. In our two tests, that gap lay 0.3 and 0.4 eV above the measured edge of absorption.", "Coordinates of k are in the reciprocal axes of the conventional cell.", "The remaining notes are on the crystal's structure and ground state.", "In a crystal of molecules, the gap in r²SCAN+rVV10 was typically 35 to 45% narrower than by G₀W₀ in our tests."], "values": {"refractive_index_at_long_wavelengths": 1.73, "electronic_permittivity": 3.01, "refractive_index_at_589_nm": 1.77, "refractive_index_at_589_nm_by_polarisation": {"at 43° from a": 1.7, "along b": 1.71, "at 29° from c": 1.89}, "birefringence_at_long_wavelengths": 0.174, "birefringence_at_589_nm": 0.193, "abbe_number": 29, "onset_of_direct_absorption_at_1_per_μm_eV": 4.28, "onset_above_band_gap_eV": 0.03, "onset_of_direct_absorption_at_10_per_μm_eV": 5.06, "direct_absorption_at_589_nm_per_μm": 0, "efficiency_of_an_ideal_solar_cell_0.5_μm_thick_by_direct_absorption_percent": 0.0}, "structure": {"cell": {"a": 6.48, "b": 14.997, "c": 8.015, "beta": 103.96}, "sites": [["C", "2a", 0.0696, 0, 0.23], ["C", "2a", 0.0732, 0.6316, 0.0187], ["C", "2a", 0.0811, 0.852, 0.6116], ["C", "2a", 0.0948, 0.0769, 0.968], ["C", "2a", 0.0927, 0.3068, 0.3292], ["C", "2a", 0.1023, 0.5548, 0.7625], ["C", "2a", 0.1178, 0.3288, 0.6818], ["C", "2a", 0.1535, 0.3214, 0.1837], ["C", "2a", 0.1587, 0.9371, 0.3777], ["C", "2a", 0.1636, 0.0114, 0.0918], ["C", "2a", 0.1746, 0.6198, 0.8858], ["C", "2a", 0.2184, 0.2406, 0.4506], ["C", "2a", 0.3016, 0.9938, 0.5175], ["C", "2a", 0.3015, 0.2848, 0.6261], ["C", "2a", 0.3372, 0.2693, 0.1655], ["C", "2a", 0.3447, 0.5249, 0.34], ["H", "2a", 0.0042, 0.2772, 0.7026], ["H", "2a", 0.0798, 0.3684, 0.0842], ["H", "2a", 0.1265, 0.6837, 0.1132], ["H", "2a", 0.1168, 0.184, 0.4644], ["H", "2a", 0.1561, 0.9021, 0.7052], ["H", "2a", 0.1729, 0.0843, 0.8636], ["H", "2a", 0.1784, 0.5447, 0.6574], ["H", "2a", 0.1792, 0.3625, 0.8043], ["H", "2a", 0.2032, 0.802, 0.6016], ["H", "2a", 0.1888, 0.506, 0.356], ["H", "2a", 0.2601, 0.887, 0.337], ["H", "2a", 0.3085, 0.662, 0.8798], ["H", "2a", 0.3761, 0.2357, 0.7223], ["H", "2a", 0.372, 0.5961, 0.3615], ["H", "2a", 0.3637, 0.5075, 0.2126], ["H", "2a", 0.4185, 0.3355, 0.616], ["O", "2a", 0.2379, 0.0495, 0.6025], ["O", "2a", 0.4251, 0.2713, 0.0478], ["O", "2a", 0.5056, 0.9749, 0.5314], ["N", "2a", 0.0084, 0.3947, 0.5561], ["S", "2a", 0.4227, 0.1993, 0.3519], ["Cl", "2a", 0.3716, 0.9426, 0.0681]], "relaxed_in": "r²SCAN+rVV10", "starting_structure": "a measured one from the Crystallography Open Database"}, "ground_state": {"method": "r²SCAN+rVV10", "program": "dft", "energy_above_hull_meV_per_atom": 238, "magnetic_order": "none"}, "notes_on_the_results": {"notes": ["Every transition is moved up by 1.03 eV, which makes the least direct gap 4.28 eV, as in HSE06. The band gap in HSE06 is 4.24 eV, and without phonons nothing is absorbed between the two.", "The transition across r²SCAN+rVV10's least direct gap, at a point near k = (0.06, 0, 0.33), is weak: its Kane energy 2|p|²/m is 0.06 eV, as a mean over polarisations. Several states lie at each end, and the Kane energy is summed over those at one end. The first transition at that point whose mean Kane energy is 1 eV or more lies 1.05 eV higher.", "The polarisations' onsets lie close together: their spread, from where one reaches 1 per μm to where all do, is 0.03 eV.", "Up to 11 eV, the mean ε₂, smoothed by 0.1 eV, has peaks of 5.6 at 5.8 eV, 2.3 at 6.4 eV, 1.9 at 7.0 eV and 1.9 at 8.6 eV.", "The remaining notes are on the crystal's structure and ground state.", "Its volume ends 5% smaller than in the measured structure from which it began. The calculation leaves out thermal and zero-point expansion."]}, "run_times": {"this_property": ["HSE06 single point with band energies (76 atoms, 8 k-points, bands at 6 k-points): 66 s on 32 vCPUs (Intel Xeon).", "r²SCAN+rVV10 single point with independent-particle optics (76 atoms, 24 k-points, 12-point k-mesh for the optics, 299 bands, k·p interpolation between the k-points): 2.6 min on 16 vCPUs (Intel Xeon).", "r²SCAN+rVV10 single point with independent-particle optics (76 atoms, 24 k-points, 1 k-point for the optics, 106 empty bands): 88 s on 16 vCPUs (Intel Xeon).", "Together these used 1.7 vCPU-hours."]}}